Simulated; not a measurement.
{"formula": "AuTl2", "space_group": "I4/mcm", "property": "electric field gradients and quadrupole couplings", "method": {"name": "r²SCAN", "program": "dft", "known_error": "These runs use's own PAW data, which differ from the ground state's."}, "notes": ["The gradients are for atoms at rest. Vzz is the tensor's principal value of largest size. A coupling is the size of eQVzz/h, for the isotope's tabulated quadrupole moment Q (Stone, IAEA, INDC(NDS)-0833, 2021).", "Spin–orbit coupling is left out, which can move the gradients at and beside Au and Tl. In our tests it moved some heavy elements' by next to nothing, and Bi's in Bi₂Se₃ by over half.", "We haven't compared a gradient at Tl with measurement, so the known error doesn't cover it."], "caution": "Some of these results are doubtful; see the notes after them.", "values": {"sites": {"Au": {"Vzz_1e21_V_per_m2": -20.7, "asymmetry": 0.0, "Vzz_axis": "along c (towards a neighbouring Au)", "isotope": "197Au", "quadrupole_coupling_size_MHz": 273, "highest_NQR_line_MHz": 137}, "Tl": {"Vzz_1e21_V_per_m2": -7.06, "asymmetry": 0.23}}}, "structure": {"cell": {"a": 7.345, "c": 5.691}, "sites": [["Au", "4a", 0, 0, 0.25], ["Tl", "8h", 0.1549, 0.6549, 0]], "relaxed_in": "r²SCAN", "starting_structure": "a calculated one from the Materials Project"}, "ground_state": {"method": "r²SCAN", "program": "dft", "energy_above_hull_meV_per_atom": 21, "magnetic_order": "none"}, "notes_on_the_results": {"notes": ["By Löwdin's projections in the DFT code, Au's d orbitals hold 9.70 electrons, and dxy + dx²−y² − (dxz + dyz)/2 − dz² is +0.01, with z along the axis of Vzz. These counts move charge from anions to cations, so they compare only between sites with like neighbours, and to about 0.03 electron. A positive imbalance makes Vzz more positive, but uneven p orbitals, which aren't counted, often outweigh it.", "The gradient at Au is less sure than the known error says. Those of linear gold(I) were 11 to 38% too small, and those of square-planar gold(III) up to 1.9 mm/s off, most of all where the measured one is near zero.", "At Tl, a coarser mesh of k-points may change the gradient by up to a quarter, or by 0.04 × 10²¹ V/m² where it is small.", "The remaining notes are on the crystal's structure and ground state.", "The crystal lies 21 meV per atom above another structure of this formula, one built by analogy with a form of AuIn₂, in space group Fm-3m."]}, "run_times": {"this_property": ["r²SCAN single point with electric field gradients (6 atoms, 2,592 k-points): 75 s on 4 vCPUs (Intel Xeon).", "r²SCAN single point with electric field gradients on a coarser k-mesh as a check (6 atoms, 11×11×11 k-mesh): 36 s on 4 vCPUs (Intel Xeon).", "r²SCAN single point (6 atoms, 9×9×9 k-mesh): 16 s on 4 vCPUs (AMD EPYC).", "Together these used 8.5 vCPU-minutes."]}}